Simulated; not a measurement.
{"material": "Pnma YF₃(010) on Im-3m W(110)", "what": "A dielectric film's permittivity, and the inverse capacitance of its ideal interface, calculated in r²SCAN+rVV10", "check_against_measurements": "The interface capacitance from this method failed its check against measurements, so it is only an ideal, abrupt interface's and shouldn't be taken for a real device's. On six measured capacitors it did worse than guessing, being about 60 m²/F too low for two of amorphous Al₂O₃, for which sapphire stood in, and from 7 too low to 9 too high for the others. The permittivities were far better than guessing, but also missed the bars that were set beforehand: the static one through a few crystals with soft modes, and the electronic one narrowly.", "cell": {"method": "Both lattices are from r²SCAN+rVV10 in VASP, and the electrode is strained to fit the film. This is the pair's smallest fit, whose faces needn't be those that would grow. The learned potential PET-MAD, with D3's dispersion, relaxed 32 placings and chose the endings and how the two lie. r²SCAN+rVV10 in our DFT code then relaxed the stack to 0.01 eV/Å, within any symmetry that it nearly had, and with the electrode's last 3 Å held where that potential left it. The DFT runs have no spin. It wasn't searched for unstable modes, and nothing tests whether the two would react.", "film": {"bulk_lattice_lengths_A": [6.37, 6.835, 4.34], "atoms": 64, "thickness_between_outer_atoms_A": 26.4, "plane_at_the_interface_before_relaxing": "2 F"}, "electrode": {"bulk_lattice_lengths_A": [3.159, 3.159, 3.159], "atoms": 20, "thickness_between_outer_atoms_A": 9.0, "plane_at_the_interface_before_relaxing": "4 W", "strain_in_the_plane": "+0.8% and −2.9%"}, "shortest_distance_across": "2.24 Å, from the electrode's W to the film's F"}, "definitions": "The permittivity is along the film's normal. For a film of thickness t, 1/C per area is t/(ε ε₀) plus this one interface's inverse capacitance, and a capacitor's other interface adds its own. t counts from where the film would begin if all its atoms had the density of its middle, and each Å by which that plane is moved into the film adds 11.29/ε m²/F. A negative value only means that the film acts thinner than t. The added oxide thickness is the same quantity in Å of SiO₂. The electrode's imperfect screening is included. A small part of that, the Fermi level's rise within its bands, was worked out from its levels outside the program. Here t counts from 1.71 Å above the electrode's highest atom. Our DFT code's own output counts t from the input's dielectric_boundary, midway between the two sides, and lacks that small part, so it prints another value.", "with_relaxed_ions": {"method": "r²SCAN+rVV10, on 6×4 k-points with 0.15 eV of Gaussian smearing. A charged sheet over the film draws in 3×10¹² electrons per cm², and the values come from a straight line through the potential's change in the film. The ions relax in its field, at 0 K, with the film free along its normal and in shear but clamped in its plane. Constant forces cancel those that the first relaxation left.", "program": "Our DFT code (PAW, 500 eV)", "known_error": "The permittivity was a median of 4% from measurements at room temperature, on 39 crystals, but four of the five measured above 30 came out 18 to 110% too high. The inverse capacitance failed its check, and in trials on about 40 stacks a thicker film, a tighter relaxation or an electrode's finer k-mesh moved it by up to 0.8 m²/F, but for one that then fell into another structure.", "errors_from_the_lines_bend_and_any_leak_alone": {"permittivity": 0.002, "inverse_capacitance_m2_per_F": 0.003}, "static_permittivity": 8.96, "inverse_interface_capacitance_m2_per_F": 0.4, "added_oxide_thickness_A": 0.1}, "with_frozen_ions": {"method": "r²SCAN+rVV10, on 6×4 k-points with 0.15 eV of Gaussian smearing. A charged sheet over the film draws in 3×10¹² electrons per cm², and the values come from a straight line through the potential's change in the film. The ions are frozen.", "program": "Our DFT code (PAW, 500 eV)", "known_error": "The permittivity was 5% too high on average, against 36 measured crystals. This inverse capacitance wasn't compared with measurements. A k-mesh twice as fine moved it by up to 0.3 m²/F on ten electrodes. VASP repeated it within 0.5 on five of the six stacks that had a value in both codes.", "errors_from_the_lines_bend_and_any_leak_alone": {"permittivity": 0.0002, "inverse_capacitance_m2_per_F": 0.005}, "electronic_permittivity": 2.59, "inverse_interface_capacitance_m2_per_F": -0.1, "added_oxide_thickness_A": 0.0}, "bulk_crystal": {"method": "The dielectric response of the film's bulk crystal in r²SCAN+rVV10, along the film's normal, at 0 K and in a fixed cell", "program": "our DFT code", "known_error": "Against measurements, the electronic value was 5% too high on average (41 crystals). The static one was a median of 5% off (43), but up to 60% too high where a mode is soft, and over three times too high in rutile.", "pressure_at_this_lattice_GPa": 0.1, "static_permittivity": 8.93, "electronic_permittivity": 2.59}, "structure": {"about": "As relaxed above. The first 64 atoms are the film's.", "cell_in_the_plane_A": [[4.34, 0.0], [0.0, 6.37]], "symbols": "F F Y Y F F F F F F Y Y F F F F F F Y Y F F F F F F Y Y F F F F F F Y Y F F F F F F Y Y F F F F F F Y Y F F F F F F Y Y F F F F W W W W W W W W W W W W W W W W W W W W", "positions_A": "2.79 4.23 43.61; 3.75 1.05 43.61; 4.00 5.60 42.35; 2.53 2.42 42.35; 0.46 3.35 42.39; 1.73 0.17 42.39; 3.80 1.09 41.03; 2.74 4.27 41.03; 0.54 5.36 40.22; 1.66 2.17 40.22; 0.30 0.86 38.92; 1.90 4.05 38.92; 3.98 3.08 38.91; 2.56 6.26 38.91; 1.68 2.16 37.64; 0.52 5.34 37.64; 2.69 4.27 36.78; 3.85 1.09 36.78; 4.08 5.57 35.50; 2.46 2.38 35.50; 0.38 3.35 35.50; 1.81 0.17 35.50; 3.84 1.09 34.22; 2.69 4.27 34.22; 0.52 5.34 33.36; 1.67 2.16 33.36; 0.29 0.87 32.08; 1.91 4.05 32.08; 3.98 3.08 32.08; 2.55 6.26 32.08; 1.67 2.16 30.80; 0.52 5.35 30.80; 2.69 4.28 29.94; 3.84 1.09 29.94; 4.08 5.57 28.66; 2.46 2.39 28.66; 0.38 3.36 28.66; 1.81 0.17 28.66; 3.84 1.09 27.38; 2.69 4.28 27.38; 0.52 5.35 26.52; 1.67 2.17 26.52; 0.29 0.87 25.24; 1.91 4.06 25.24; 3.98 3.09 25.24; 2.55 6.27 25.24; 1.67 2.17 23.97; 0.52 5.35 23.97; 2.69 4.28 23.10; 3.84 1.10 23.10; 4.08 5.58 21.82; 2.46 2.39 21.82; 0.38 3.37 21.83; 1.81 0.18 21.83; 3.84 1.10 20.55; 2.70 4.29 20.55; 0.54 5.36 19.68; 1.66 2.17 19.68; 0.27 0.87 18.40; 1.92 4.06 18.40; 3.95 3.10 18.42; 2.59 6.29 18.42; 1.59 2.18 17.17; 0.61 5.37 17.17; 3.27 0.60 6.00; 3.27 2.19 8.17; 3.27 0.59 10.43; 3.27 2.18 12.70; 3.28 0.60 14.82; 1.10 2.19 6.00; 1.10 3.78 8.17; 1.10 2.19 10.44; 1.10 3.78 12.69; 1.08 2.18 14.99; 3.27 3.78 6.00; 3.27 5.37 8.17; 3.27 3.78 10.43; 3.27 5.37 12.70; 3.26 3.78 14.82; 1.10 5.37 6.00; 1.10 0.60 8.17; 1.10 5.37 10.44; 1.10 0.59 12.69; 1.12 5.37 14.99"}, "run_times": ["structure search with the learned potential PET-MAD and D3 (84 atoms): 125 s on 16 vCPUs (AMD EPYC).", "r²SCAN+rVV10 relaxation of the stack in our DFT code (84 atoms): 220 s on 16 vCPUs (AMD EPYC).", "r²SCAN+rVV10 gating of the stack with frozen ions in our DFT code (84 atoms): 363 s on 16 vCPUs (AMD EPYC).", "r²SCAN+rVV10 gating of the stack with relaxed ions in our DFT code (84 atoms): 642 s on 32 vCPUs (AMD EPYC).", "r²SCAN+rVV10 dielectric response of the bulk crystal in our DFT code (16 atoms): 50 s on 16 vCPUs (AMD EPYC)."]}